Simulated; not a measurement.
{"formula": "CsFe2As2", "space_group": "I4/mmm", "property": "electric field gradients and quadrupole couplings", "method": {"name": "r²SCAN", "program": "dft", "known_error": "In our tests on 74 crystals, none a known magnet or with a U, 83 quadrupole couplings lay typically 10% from the measured ones, but small ones can be far off, and in four salts with nearly degenerate d orbitals Fe's Mössbauer splittings were mostly 1.6 to 3 times too large."}, "notes": ["The gradients are for atoms at rest. Vzz is the tensor's principal value of largest size. A coupling is the size of eQVzz/h, for the isotope's tabulated quadrupole moment Q (Stone, IAEA, INDC(NDS)-0833, 2021).", "The remaining notes are on the crystal's structure and ground state.", "In square sheets of Fe in tetrahedra, r²SCAN gives moments that are too large, and often a gap. Real crystals with such sheets are mostly metals, with smaller moments or, as in FeSe and LiFeAs, no magnetic order.", "r²SCAN can choose the wrong magnetic order, or give one to a crystal that really has none."], "caution": "The crystal's structure or ground state is in some doubt; see the notes after the results.", "structure": {"cell": {"a": 3.986, "c": 15.307}, "sites": [["Cs", "2a", 0, 0, 0], ["Fe", "4d", 0, 0.5, 0.25], ["As", "4e", 0, 0, 0.341]], "relaxed_in": "r²SCAN", "starting_structure": "a calculated one from the Materials Project"}, "values": {"sites": {"Cs": {"Vzz_1e21_V_per_m2": -8.97, "asymmetry": 0.2, "isotope": "133Cs", "quadrupole_coupling_size_MHz": 0.744, "highest_NQR_line_MHz": 0.159}, "Fe": {"Vzz_1e21_V_per_m2": 6.17, "asymmetry": 0.12}, "As": {"Vzz_1e21_V_per_m2": 3.63, "asymmetry": 0.54, "isotope": "75As", "quadrupole_coupling_size_MHz": 27.3, "highest_NQR_line_MHz": 14.3}}}, "ground_state": {"method": "r²SCAN", "program": "dft", "energy_above_hull_meV_per_atom": 0, "magnetic_order": "antiferromagnetic"}, "notes_on_the_results": {"notes": ["By Löwdin's projections, As's p orbital along the axis of Vzz holds 1.31 electrons, and the two across it 1.35 each on average. These counts move charge from anions to cations, so they compare only between sites with like neighbours, and to about 0.03 electron. In our tests an imbalance of under 0.2 electron followed the gradient poorly.", "The gradients are those of the magnetic state, whose order, uneven filling of the orbitals or slight distortion can give a site a gradient or an asymmetry that the structure's symmetry forbids. Where it makes a site's atoms differ, the largest is given. Vzz runs from ±3.21 to 3.63 at As. An NQR line leaves out the hyperfine field of that order, which would split it.", "The remaining notes are on the crystal's structure and ground state.", "In its magnetic order, a distortion strains the crystal by up to 1.6% and shifts atoms by up to 0.06 Å, which is averaged out in the structure that is given."]}, "run_times": {"this_property": ["r²SCAN single point with electric field gradients (20 atoms, 96 k-points, spin-polarised): 92 s on 16 vCPUs (Intel Xeon).", "r²SCAN single point (20 atoms, 96 k-points, spin-polarised): 76 s on 16 vCPUs (AMD EPYC).", "Together these used 45 vCPU-minutes."]}}